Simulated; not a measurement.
{"formula": "CuTiO3", "space_group": "P-1", "property": "lattice thermal conductivity", "of": {"temperature_K": 300}, "method": {"name": "the phonons' Boltzmann equation with three-phonon, four-phonon and isotope scattering but none by spins, and wave-like tunnelling between branches, on forces from r²SCAN", "program": "The DFT code, phono3py 4.13 and FourPhonon 1.3, with our own scripts for the force constants", "known_error": "In our test of r²SCAN near 300 K on 44 crystals that are bonded in three dimensions, it lay typically 13% above single crystals' measured values and 50% above polycrystals', and one in ten was off by a factor of 2. None of those was a metal or a magnet, or held hydrogen."}, "notes": ["The crystal is taken as perfectly ordered, and any mixing of its elements on one kind of site, as in a solid solution, would usually lower the conductivity, and greatly if their masses differ widely.", "The conductivity is a mean over directions, for the perfect lattice as it is at 0 K, whether or not that survives to this temperature.", "The force constants were fitted to the forces in 70 randomly displaced supercells, with Born charges found by perturbation theory with PBEsol+U, on the crystal as relaxed in that, with a U of 7 eV on Cu.", "The forces are those of the antiferromagnetic state that was calculated, at 0 K. Heat that the spins carry is left out, and so is their scattering of phonons. That scattering would lower the lattice's part, above all where the spins are disordered. In our test at 300 K, MnF₂, MnO and MnTe, and NiO and Fe₂O₃ with a U, came out at 0.7 to 1.4 times their measured conductivities, but Cr₂O₃ at 3.4 times.", "The strongest bonds set the cubic forces' share, which says little of a loosely held atom.", "The carriers' medians are weighted by the heat that each mode carries, and that of the free path needn't be the product of the other two. These medians follow whichever modes still carry the heat, so more scattering can raise them.", "The carriers' speed along a direction is only its part that way, and the figures that name no direction are of the mean.", "Branches are counted from the lowest at each wavevector.", "The phonons' mesh has 891 wavevectors, and a listed mode's share of the heat is that of all its equivalent wavevectors together. The modes nearest Γ also stand for the longer waves that the mesh misses, so their shares, and those of the lowest frequencies, depend on the mesh.", "Tunnelling between branches is in the conductivity, and is left out of the shares of the heat and of the medians.", "An element's sites are numbered in the order in which the structure lists them.", "The heat capacity and the diffusivity too are the vibrations' alone.", "Wavevectors q are in the reciprocal axes of the conventional cell.", "The remaining notes are on the crystal's structure and ground state.", "r²SCAN can choose the wrong magnetic order, or give one to a crystal that really has none."], "caution": "The crystal's structure or ground state is in some doubt; see the notes after the results.", "structure": {"cell": {"a": 4.893, "b": 5.1, "c": 5.256, "alpha": 65.58, "beta": 88.07, "gamma": 63.66}, "sites": [["Cu", "2i", 0.1475, 0.2056, 0.4499], ["Ti", "2i", 0.3532, 0.791, 0.0546], ["O", "2i", 0.0454, 0.0026, 0.2476], ["O", "2i", 0.3128, 0.2398, 0.7609], ["O", "2i", 0.3889, 0.3765, 0.2067]], "relaxed_in": "r²SCAN", "starting_structure": "a calculated one from the Alexandria database"}, "values": {"conductivity_W_per_m_K": 9.2, "conductivity_by_axis_W_per_m_K": {"a": 10, "b": 10, "c": 11}, "principal_conductivities_W_per_m_K": [4.7, 11, 12], "isotopically_pure_conductivity_W_per_m_K": 9.2, "conductivity_in_100_nm_grains_W_per_m_K": 5.7, "conductivity_by_axis_within_one_100_nm_grain_W_per_m_K": {"a": 6.4, "b": 6.4, "c": 6.6}, "frequency_below_which_heat_is_carried_in_100_nm_grains_cm-1": {"50%": 94, "90%": 277}, "percent_of_heat_by_the_lowest_three_branches_in_100_nm_grains": 63, "lattice_thermal_diffusivity_mm2_per_s": 3.1, "isochoric_heat_capacity_MJ_per_m3_K": 3.0, "heat_carriers": {"median_free_path_nm": 54, "median_speed_km_per_s": 3.7, "median_lifetime_ps": 13, "percent_of_heat_capacity_that_carries_half_the_heat": 0.54}, "heat_carriers_along_the_best_direction": {"median_speed_km_per_s": 2.8, "median_lifetime_ps": 13, "percent_of_heat_capacity_that_carries_half_the_heat": 0.32}, "heat_carriers_along_the_worst_direction": {"median_speed_km_per_s": 2.0, "median_lifetime_ps": 9.1, "percent_of_heat_capacity_that_carries_half_the_heat": 0.55}, "frequency_below_which_heat_is_carried_cm-1": {"50%": 70, "90%": 220}, "percent_of_heat_by_frequency_cm-1": {"0 to 50": 27, "50 to 100": 43, "100 to 150": 11, "150 to 200": 6, "200 to 250": 5, "250 to 300": 3, "300 to 350": 1, "over 350": 4}, "percent_of_heat_by_branch": {"1": 24, "2": 28, "3": 25, "4": 4, "5": 4, "6": 2, "7 to 30": 13}, "modes_that_carry_the_most_heat": [{"branch": 3, "at": "q = (0, 0, 1/9)", "equivalent_wavevectors": 2, "frequency_cm-1": 59, "speed_km_per_s": 7.7, "lifetime_ps": 32, "percent_of_heat": 3.5}, {"branch": 3, "at": "q = (1/11, 1/9, 0)", "equivalent_wavevectors": 2, "frequency_cm-1": 70, "speed_km_per_s": 8.2, "lifetime_ps": 27, "percent_of_heat": 3.5}, {"branch": 3, "at": "q = (1/11, 0, 0)", "equivalent_wavevectors": 2, "frequency_cm-1": 46, "speed_km_per_s": 6.9, "lifetime_ps": 35, "percent_of_heat": 2.8}, {"branch": 2, "at": "q = (1/11, 1/9, 1/9)", "equivalent_wavevectors": 2, "frequency_cm-1": 42, "speed_km_per_s": 4.3, "lifetime_ps": 76, "percent_of_heat": 2.5}, {"branch": 3, "at": "q = (0, 1/9, 1/9)", "equivalent_wavevectors": 2, "frequency_cm-1": 70, "speed_km_per_s": 7.7, "lifetime_ps": 20, "percent_of_heat": 2.3}, {"branch": 3, "at": "q = (0, 1/9, 0)", "equivalent_wavevectors": 2, "frequency_cm-1": 52, "speed_km_per_s": 6.9, "lifetime_ps": 24, "percent_of_heat": 2.1}, {"branch": 2, "at": "q = (1/11, 0, −1/9)", "equivalent_wavevectors": 2, "frequency_cm-1": 42, "speed_km_per_s": 4.3, "lifetime_ps": 64, "percent_of_heat": 2.0}, {"branch": 1, "at": "q = (1/11, 0, 0)", "equivalent_wavevectors": 2, "frequency_cm-1": 21, "speed_km_per_s": 4.1, "lifetime_ps": 58, "percent_of_heat": 1.6}], "heat_capacity_weighted_anharmonic_linewidth_percent_of_frequency": 2.6, "cubic_forces_at_classical_thermal_displacements_percent_of_harmonic": 16, "four_phonon_percent_of_heat_carrying_phonons_scattering": 10, "tunnelling_percent_of_conductivity": 6}, "ground_state": {"method": "r²SCAN", "program": "dft", "energy_above_hull_meV_per_atom": 50, "magnetic_order": "antiferromagnetic"}, "notes_on_the_results": {"notes": ["The direction of the lowest principal value lies 29° from the normal to a and c.", "The conductivity would be 11% higher without four-phonon scattering, and unchanged in the relaxation-time approximation.", "Our own correction for the longest sound waves, which phono3py's mesh samples poorly, gives 16% of the conductivity.", "The grains' walls are taken to scatter every phonon. The conductivity in grains includes 0.54 W/(m K) of tunnelling, which was calculated again with the walls' scattering added to the modes' widths. The values by axis within one grain include tunnelling.", "Tunnelling isn't calculated again for the mean values without four-phonon scattering and with one isotope of each element, but is held at 0.53 W/(m K).", "By the fitted force constants, the lowest optical mode at Γ is 126 cm⁻¹, with 84% of its kinetic energy on Cu; and the lowest mode of the waves that double the cell, at q = (0, 0, 1/2), is 66 cm⁻¹, with 49% of its kinetic energy on O (20% on O2 and 15% on O3) and 46% on Ti. A mode can be low because its atoms are heavy, so these shares needn't show which atom is held most loosely.", "A separate calculation of its harmonic spectrum, by frozen waves, found no imaginary mode at its own wavevectors.", "The remaining notes are on the crystal's structure and ground state.", "Without a U, the gap in r²SCAN of a compound with moments on an open d shell can be several times too narrow."]}, "run_times": {"this_property": ["Drawing of randomly displaced supercells: 2 s on 4 vCPUs (AMD EPYC).", "r²SCAN single point, 74 runs (spin-polarised): from 19 s (60 atoms, 2×2×2 k-mesh) to 2.7 min (100 atoms, 18 k-points) on 16 vCPUs, summing to 70 min.", "PBEsol+U single point, 4 runs (20 atoms, spin-polarised): from 5 s (24 k-points, light settings) to 19 s (48 k-points) on 4 vCPUs (AMD EPYC), summing to 51 s.", "PBEsol+U single point (20 atoms, 196 k-points, spin-polarised): 19 s on 16 vCPUs (AMD EPYC).", "PBEsol+U search for the lowest filling of the orbitals, 2 runs (20 atoms, 18 k-points, spin-polarised, light settings): 6 to 27 s each on 4 vCPUs (AMD EPYC).", "PBEsol+U relaxation (20 atoms, 48 k-points, spin-polarised, 8 steps): 27 s on 16 vCPUs (AMD EPYC).", "PBEsol+U single point with band energies, 3 runs (20 atoms, 196 k-points, spin-polarised): from 23 s (bands at 30 k-points) to 44 s (bands at 186 k-points) on 16 vCPUs (AMD EPYC), summing to 96 s.", "PBEsol+U DFPT permittivity and Born charges with their ground state (20 atoms, 75 k-points, 144-point k-mesh for the field's response in a reduced basis, spin-polarised): 4.8 min on 16 vCPUs (AMD EPYC).", "phono3py and FourPhonon, phonon Boltzmann transport with three-phonon scattering and randomly sampled four-phonon processes, after a fit of force constants to given forces (10 atoms, 891 three-phonon q-points): 9.9 min on 16 vCPUs (AMD EPYC).", "Together these used 23 vCPU-hours."]}}